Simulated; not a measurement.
{"formula": "BiInS2", "space_group": "C2/c", "property": "orbital make-up of the electronic states", "method": {"name": "r²SCAN+rVV10, with Löwdin's projections of the states", "program": "our DFT code", "known_error": "In our tests on 61 crystals, our DFT code and VASP agreed within 0.05 eV on a centre and 1 point on a share nine times in ten, but another choice of orbitals often changes a share by 10 to 60% of itself, and typically moves a centre by 0.1 eV, or by 0.3 for an early metal's d and 0.7 for a metal's p."}, "notes": ["Our DFT code projects the states on free atoms' orbitals, made orthogonal by Löwdin's method, and our own script averages over energy, so counts and shares are approximate.", "A shell's centre is the mean energy of the middle 80% of its filled states, over all its element's atoms, and its marks are the means around their 10% and 90% points. Its count includes its share of the bonds, so a formally empty shell has one too.", "Energies are from the Fermi level, and states are counted down to −17 eV. A shell may have gaps between its marks, so its centre is a mean and needn't be a level. Weight in a distant band can pull a mark far out, and the centre too.", "Densities of states are of both spins, and are converged to about 5%, except beside narrow peaks and in dips. Those at the Fermi level are averaged over about 0.1 eV, so beside a steep edge they take in its tail.", "The rest of the states lies in shells that aren't named, such as most elements' outer s, or in no orbital, as between the atoms.", "These states are calculated without spin–orbit coupling, which would split Bi 6p and In 5p."], "values": {"filled_shells": {"Bi 6s": {"electrons_per_atom": 1.9, "centre_eV": -10.68, "lower_mark_eV": -12.8, "upper_mark_eV": -6.4}, "Bi 6p": {"electrons_per_atom": 2.7, "centre_eV": -2.63, "lower_mark_eV": null, "upper_mark_eV": -0.6}, "In 5s": {"electrons_per_atom": 0.9, "centre_eV": -6.86, "lower_mark_eV": -13.8, "upper_mark_eV": -3.8}, "In 5p": {"electrons_per_atom": 1.6, "centre_eV": null, "lower_mark_eV": null, "upper_mark_eV": -2.4}, "S 3p": {"electrons_per_atom": 4.7, "centre_eV": -3.12, "lower_mark_eV": -5.9, "upper_mark_eV": -1.4}}, "states_at_the_fermi_level_per_eV_per_atom": 0.14, "mean_states_per_eV_per_atom_in_ranges_from_the_fermi_level": {"−1.5 to 0 eV": 0.38, "−0.3 to 0 eV": 0.14, "0 to 0.3 eV": 0.14, "0 to 1.5 eV": 0.16}, "shares_at_the_fermi_level_percent": {"Bi 6p": 80, "S 3p": 10, "Bi 6s": 4, "In 5s": 2, "In 5p": 2, "the rest": 2}, "states_at_the_fermi_level_per_eV_per_atom_of_its_element": {"Bi 6s": 0.023, "Bi 6p": 0.44, "In 5s": 0.01, "In 5p": 0.008, "S 3p": 0.028}}, "structure": {"cell": {"a": 17.09, "b": 3.641, "c": 6.649, "beta": 105.08}, "sites": [["Bi", "4a", 0, 0, 0], ["In", "4c", 0.25, 0.25, 0], ["S", "8f", 0.1614, 0.2331, 0.6107]], "relaxed_in": "r²SCAN+rVV10", "starting_structure": "a calculated one from the Alexandria database"}, "ground_state": {"method": "r²SCAN+rVV10", "program": "our DFT code", "energy_above_hull_meV_per_atom": 43, "magnetic_order": "none"}, "notes_on_the_results": {"notes": ["Part of In 5p lies far down, among the s bands, which pull its lower mark down to −13.8 eV, and can pull its centre too, which comes out at −7.13 eV, so neither is given as a value.", "Part of Bi 6p lies far down, among the s bands, which pull its lower mark down to −7.6 eV, so that isn't given as a value.", "Within 1.5 eV of the Fermi level the density of states, per eV and atom and averaged over about 0.1 eV, is highest (1.02) at the lower end of that range. Within 1.5 eV of the Fermi level it is lowest (0.13) at +0.45 eV.", "The remaining notes are on the crystal's structure and ground state.", "Another structure of this formula, one from Alexandria in space group P2_1/m, lies 13 meV per atom below the crystal."]}, "run_times": {"this_property": ["Our DFT code, r²SCAN+rVV10 single point with density of states (8 atoms, 600 k-points, 3,610-point k-mesh for the density of states): 53 s on 16 vCPUs (AMD EPYC)."]}}